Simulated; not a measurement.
{"formula": "Ti2V2O7", "space_group": "C2/m", "property": "infrared spectrum", "method": {"name": "r²SCAN+U (U = 1.4 eV on Ti and 1 eV on V), from the harmonic vibrations at Γ and the Born charges, with those charges from Berry phases, and with the electronic permittivity in HSE06", "program": "dft", "known_error": "In our tests of r²SCAN on 200 measured infrared and Raman lines of 41 crystals, half of the frequencies were within 1.6% and nine in ten within 7%, soft ones worst, but no intensity was compared with a measurement; none of those tests was on a magnet."}, "notes": ["In our tests HSE06's electronic permittivity was 5% below the measured one in MnO, and 7 to 25% below PBEsol+U's in four oxides.", "By symmetry, the optical modes are 8Ag + 7Bg, seen in Raman spectra alone; and 6Au + 9Bu, seen in infrared spectra alone.", "Only a few kinds of bond are examined in naming a mode's motion, so it may also stretch others.", "The lines are at their harmonic, transverse frequencies, and a negative one is imaginary. Stability away from Γ wasn't calculated. Intensities are areas, averaged over directions and for a mole of the formula as it's written. A relative one has the largest as 100, and is null where symmetry forbids the line. Brackets give the direction of the field that is absorbed. Only the main shares of the kinetic energy are given.", "The remaining notes are on the crystal's structure and ground state.", "In our tests on oxides, the gap in r²SCAN with a U missed measured ones by 0.5 eV on average, and was about as often too wide as too narrow.", "r²SCAN+U can choose the wrong magnetic order, or give one to a crystal that really has none."], "caution": "Some of these results are doubtful; see the notes after them.", "structure": {"cell": {"a": 6.231, "b": 8.45, "c": 5.125, "beta": 98.86}, "sites": [["Ti", "4i", 0.2597, 0, 0.3989], ["V", "4g", 0, 0.3115, 0], ["O", "2c", 0, 0, 0.5], ["O", "4i", 0.4307, 0, 0.7421], ["O", "8j", 0.2333, 0.1845, 0.2061]], "relaxed_in": "r²SCAN+U (U = 1.4 eV on Ti and 1 eV on V)", "starting_structure": "a calculated one from the Alexandria database"}, "values": {"infrared_active_lines": 15, "strongest_line_cm-1": null, "as_calculated_for_the_unstable_structure": {"strongest_line_cm-1": 314, "its_intensity_km_per_mol": 3247, "total_intensity_km_per_mol": 16481, "highest_polar_longitudinal_frequency_cm-1": 1047, "lines": [{"frequency_cm-1": -56, "symmetry": "Bg", "relative_intensity": null, "raman_active": true, "kinetic_energy": "O 55%, Ti 33%"}, {"frequency_cm-1": 87, "symmetry": "Bu (⊥ b)", "relative_intensity": 15, "raman_active": false, "kinetic_energy": "V 42%, O 34%, Ti 24%"}, {"frequency_cm-1": 127, "symmetry": "Au (∥ b)", "relative_intensity": 5, "raman_active": false, "kinetic_energy": "O 92%"}, {"frequency_cm-1": 130, "symmetry": "Bu (⊥ b)", "relative_intensity": 4, "raman_active": false, "kinetic_energy": "O 92%"}, {"frequency_cm-1": 221, "symmetry": "Bg", "relative_intensity": null, "raman_active": true, "kinetic_energy": "V 52%, O 43%"}, {"frequency_cm-1": 233, "symmetry": "Bg", "relative_intensity": null, "raman_active": true, "kinetic_energy": "V 87%"}, {"frequency_cm-1": 236, "symmetry": "Ag", "relative_intensity": null, "raman_active": true, "kinetic_energy": "V 48%, Ti 26%, O 26%"}, {"frequency_cm-1": 241, "symmetry": "Au (∥ b)", "relative_intensity": 0, "raman_active": false, "kinetic_energy": "O 96%"}, {"frequency_cm-1": 242, "symmetry": "Bu (⊥ b)", "relative_intensity": 22, "raman_active": false, "kinetic_energy": "O 67%, Ti 28%"}, {"frequency_cm-1": 301, "symmetry": "Ag", "relative_intensity": null, "raman_active": true, "kinetic_energy": "O 82%"}, {"frequency_cm-1": 314, "symmetry": "Bu (⊥ b)", "relative_intensity": 100, "raman_active": false, "kinetic_energy": "O 63%, Ti 23%"}, {"frequency_cm-1": 324, "symmetry": "Au (∥ b)", "relative_intensity": 2, "raman_active": false, "kinetic_energy": "V 34%, Ti 33%, O 33%"}, {"frequency_cm-1": 328, "symmetry": "Bg", "relative_intensity": null, "raman_active": true, "kinetic_energy": "O 80%"}, {"frequency_cm-1": 336, "symmetry": "Ag", "relative_intensity": null, "raman_active": true, "kinetic_energy": "Ti 51%, O 31%, V 17%"}, {"frequency_cm-1": 356, "symmetry": "Ag", "relative_intensity": null, "raman_active": true, "kinetic_energy": "O 74%, V 17%"}, {"frequency_cm-1": 376, "symmetry": "Bu (⊥ b)", "relative_intensity": 12, "raman_active": false, "kinetic_energy": "O 87%"}, {"frequency_cm-1": 403, "symmetry": "Au (∥ b)", "relative_intensity": 15, "raman_active": false, "kinetic_energy": "O 79%, V 21%"}, {"frequency_cm-1": 422, "symmetry": "Bu (⊥ b)", "relative_intensity": 24, "raman_active": false, "kinetic_energy": "V 48%, O 36%, Ti 15%"}, {"frequency_cm-1": 426, "symmetry": "Bg", "relative_intensity": null, "raman_active": true, "kinetic_energy": "V 39%, O 32%, Ti 29%"}, {"frequency_cm-1": 430, "symmetry": "Ag", "relative_intensity": null, "raman_active": true, "kinetic_energy": "O 81%, Ti 18%"}, {"frequency_cm-1": 446, "symmetry": "Bg", "relative_intensity": null, "raman_active": true, "kinetic_energy": "O 99%"}, {"frequency_cm-1": 506, "symmetry": "Au (∥ b)", "relative_intensity": 60, "raman_active": false, "kinetic_energy": "O 76%, Ti 23%"}, {"frequency_cm-1": 517, "symmetry": "Ag", "relative_intensity": null, "raman_active": true, "kinetic_energy": "Ti 71%, O 26%"}, {"frequency_cm-1": 527, "symmetry": "Bu (⊥ b)", "relative_intensity": 62, "raman_active": false, "kinetic_energy": "O 70%, Ti 28%", "motion": "stretches Ti–O"}, {"frequency_cm-1": 612, "symmetry": "Bu (⊥ b)", "relative_intensity": 62, "raman_active": false, "kinetic_energy": "O 84%", "motion": "stretches Ti–O"}, {"frequency_cm-1": 639, "symmetry": "Ag", "relative_intensity": null, "raman_active": true, "kinetic_energy": "O 83%, Ti 17%", "motion": "stretches Ti–O"}, {"frequency_cm-1": 645, "symmetry": "Au (∥ b)", "relative_intensity": 62, "raman_active": false, "kinetic_energy": "O 88%", "motion": "stretches Ti–O"}, {"frequency_cm-1": 715, "symmetry": "Bg", "relative_intensity": null, "raman_active": true, "kinetic_energy": "O 81%, Ti 18%", "motion": "stretches Ti–O"}, {"frequency_cm-1": 795, "symmetry": "Ag", "relative_intensity": null, "raman_active": true, "kinetic_energy": "O 96%", "motion": "stretches Ti–O"}, {"frequency_cm-1": 913, "symmetry": "Bu (⊥ b)", "relative_intensity": 63, "raman_active": false, "kinetic_energy": "O 95%", "motion": "stretches Ti–O"}]}}, "ground_state": {"method": "r²SCAN+U", "program": "dft", "energy_above_hull_meV_per_atom": 89, "magnetic_order": "antiferromagnetic"}, "notes_on_the_results": {"notes": ["No line or strength counts as a value, since the structure is unstable.", "The Born charges, as means over directions and each element's atoms, are 5.18 for Ti, 3.75 for V and −2.55 for O. A line's dipole needn't follow from the mean Born charges, since their principal values run from −6.95 to −0.85 for O.", "An imaginary frequency means that in r²SCAN+U the crystal would distort along that vibration. Moving the atoms along the vibration at 56i cm⁻¹ would lower the space group to P-1."]}, "run_times": {"this_property": ["r²SCAN+U finite-difference Γ-point phonons with their ground state (22 atoms, 60 k-points, spin-polarised): 21 min on 16 vCPUs (AMD EPYC).", "r²SCAN+U single point with Berry-phase polarisation, 20 runs (22 atoms, 120 k-points, spin-polarised): 79 s to 3.4 min each on 16 vCPUs (AMD EPYC), summing to 54 min.", "HSE06 single point (22 atoms, 20 k-points, spin-polarised): 3.0 min on 16 vCPUs (AMD EPYC).", "HSE06 DFPT permittivity and Born charges with their ground state (22 atoms, 20 k-points, spin-polarised): 19 min on 32 vCPUs (AMD EPYC).", "Together these used 31 vCPU-hours."]}}